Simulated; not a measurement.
{"formula": "NaSrPt6B2", "space_group": "P6/mmm", "property": "orbital make-up of the electronic states", "method": {"name": "r²SCAN, with Löwdin's projections of the states", "program": "our DFT code", "known_error": "In our tests on 61 crystals, our DFT code and VASP agreed within 0.05 eV on a centre and 1 point on a share nine times in ten, but another choice of orbitals often changes a share by 10 to 60% of itself, and typically moves a centre by 0.1 eV, or by 0.3 for an early metal's d and 0.7 for a metal's p."}, "notes": ["Our DFT code projects the states on free atoms' orbitals, made orthogonal by Löwdin's method, and our own script averages over energy, so counts and shares are approximate.", "A shell's centre is the mean energy of the middle 80% of its filled states, over all its element's atoms, and its marks are the means around their 10% and 90% points. Its count includes its share of the bonds, so a formally empty shell has one too.", "Energies are from the Fermi level, and states are counted down to −12 eV, or −17 for B 2p. A shell may have gaps between its marks, so its centre is a mean and needn't be a level. Weight in a distant band can pull a mark far out, and the centre too.", "Densities of states are of both spins, and are converged to about 5%, except beside narrow peaks and in dips. Those at the Fermi level are averaged over about 0.1 eV, so beside a steep edge they take in its tail.", "The rest of the states lies in shells that aren't named, such as most elements' outer s, or in no orbital, as between the atoms. Most metals' empty p shells aren't projected on, so their neighbours' counts and shares take in part of that weight.", "The empty d shell of Sr is projected on for the shares, and not for the counts.", "The d shell of Sr is wide enough to take in part of the neighbours' states, so its weight at the Fermi level can be too high.", "These states are calculated without spin–orbit coupling, which would split Pt 5d."], "values": {"filled_shells": {"Pt 5d": {"electrons_per_atom": 9.0, "centre_eV": -3.6, "lower_mark_eV": -6.1, "upper_mark_eV": -1.6}, "B 2p": {"electrons_per_atom": 2.5, "centre_eV": -5.46, "lower_mark_eV": -7.5, "upper_mark_eV": -1.5}}, "states_at_the_fermi_level_per_eV_per_atom": 0.27, "mean_states_per_eV_per_atom_in_ranges_from_the_fermi_level": {"−1.5 to 0 eV": 0.37, "−0.3 to 0 eV": 0.3, "0 to 0.3 eV": 0.25, "0 to 1.5 eV": 0.27}, "shares_at_the_fermi_level_percent": {"Pt 5d": 52, "B 2p": 13, "Sr 4d": 7, "the rest": 29}, "states_at_the_fermi_level_per_eV_per_atom_of_its_element": {"Sr 4d": 0.18, "Pt 5d": 0.24, "B 2p": 0.17}}, "structure": {"cell": {"a": 5.614, "c": 5.627}, "sites": [["Na", "1a", 0, 0, 0], ["Sr", "1b", 0, 0, 0.5], ["Pt", "6i", 0.5, 0, 0.2411], ["B", "2d", "1/3", "2/3", 0.5]], "relaxed_in": "r²SCAN", "starting_structure": "a calculated one, made by putting other elements into a structure from the Materials Project or the Crystallography Open Database and relaxing it with the learned potential PET-OMat"}, "ground_state": {"method": "r²SCAN", "program": "our DFT code", "energy_above_hull_meV_per_atom": 19, "magnetic_order": "none"}, "notes_on_the_results": {"notes": ["Within 1.5 eV of the Fermi level the density of states, per eV and atom and averaged over about 0.1 eV, is highest (0.80) at the lower end of that range. Within 1.5 eV of the Fermi level it is lowest (0.19) at +0.50 eV."]}, "run_times": {"this_property": ["Our DFT code, r²SCAN single point with density of states, 2 runs (10 atoms, 7×7×7 k-mesh, 2,352-point k-mesh for the density of states): 19 to 28 s each on 16 vCPUs (Intel Xeon).", "Of these, the runs added for the analysis of the shells (methods run: r²SCAN) used 5.1 vCPU-minutes.", "Of these, the runs added for the analysis of the Fermi level (methods run: r²SCAN) used 7.5 vCPU-minutes.", "A calculation may also rest on runs that weren't added for it."]}}